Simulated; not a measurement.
{"formula": "LiAsTeO6", "space_group": "P-31c", "property": "effective masses", "method": {"name": "r²SCAN without spin–orbit coupling or phonons, as the bare bands' conductivity masses, averaged over each edge's carriers at 300 K", "program": "The DFT code and BoltzTraP2 26.3.1", "known_error": "We have no test on bands as narrow as its holes', whose masses depend strongly on the functional, and whose real carriers often hop as small polarons, while in our tests the electrons' masses of 12 semiconductors were 8% off HSE06's."}, "notes": ["A carrier's mass is the harmonic mean over directions.", "The distance to the next band is the least at one k-point, among the states within 0.1 eV of the edge.", "Coordinates of k are in the reciprocal axes of the conventional cell.", "The remaining notes are on the crystal's structure and ground state.", "The gap in r²SCAN is typically 20 to 30% too narrow, by our tests."], "values": {"electron_mass_mₑ": 0.49, "electron_masses_by_direction_mₑ": {"in the ab plane": 0.42, "along c": 0.77}, "electron_density_of_states_mass_mₑ": 0.5, "effective_density_of_conduction_states_at_300_K_per_cm3": 8.9e+18, "conduction_bottom_at": "Γ", "distance_to_the_next_conduction_band_eV": 0.61, "hole_mass_mₑ": 4.7, "hole_masses_by_direction_mₑ": {"in the ab plane": 10, "along c": 2.3}, "hole_density_of_states_mass_mₑ": 8.4, "effective_density_of_valence_states_at_300_K_per_cm3": 6.1e+20, "valence_top_at": "near k = (0.67, −0.33, 0.42)", "distance_to_the_next_valence_band_eV": 0.0}, "structure": {"cell": {"a": 4.957, "c": 9.433}, "sites": [["Li", "2b", 0, 0, 0], ["As", "2c", "1/3", "2/3", 0.25], ["Te", "2d", "2/3", "1/3", 0.25], ["O", "12i", 0.0137, 0.3744, 0.1395]], "relaxed_in": "r²SCAN", "starting_structure": "a calculated one from the Alexandria database"}, "ground_state": {"method": "r²SCAN", "program": "dft", "energy_above_hull_meV_per_atom": 0, "magnetic_order": "none"}, "run_times": {"this_property": ["r²SCAN single point with band energies (18 atoms, 75 k-points, bands at 44 k-points): 15 s on 4 vCPUs (Intel Xeon).", "r²SCAN single point with band energies, 4 runs (18 atoms, 75 k-points): from 11 s (bands at 263 k-points) to 21 s (bands at 320 k-points) on 16 vCPUs (Intel Xeon), summing to 61 s.", "BoltzTraP2, band interpolation and Boltzmann transport (18 atoms, 8 bands, 463 irreducible k-points): 8 s on 4 vCPUs (AMD EPYC).", "Together these used 18 vCPU-minutes."]}}